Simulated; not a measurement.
{"formula": "La2Rh4Sn3Sb", "space_group": "P-4m2", "property": "optical response and colour of a metal", "method": {"name": "r²SCAN", "program": "dft", "known_error": "In our tests on 21 metals, its reflectance near 633 nm missed the measured one by 4 percentage points in the median, but by 19 to 28 in copper, TiN and AuAl₂, and in an earlier test by 38 in VN."}, "notes": ["The spectrum is that of independent particles, without local fields or spin–orbit coupling. The free electrons' damping isn't calculated, but taken as 0.1 eV. The transitions between bands are smeared by 0.1 eV, and their lifetimes, which would smooth peaks and dips, are left out.", "A reflectance is a flat surface's at normal incidence, and the colour is that of its mirror reflection in daylight. They and ε are means over polarisations. The film is free-standing and has that mean ε, and the sunlight is AM1.5G. The sphere is far smaller than the wavelength, and a value for a range is a mean over photon energy.", "r²SCAN misplaces the f levels of La, so the transitions from or to them are unreliable.", "The lowest plasmon is taken as the first energy at which ε₁ rises through zero with an ε₂ under 2, or under 5 if that zero is sharp. The strongest peak of energy loss can lie far higher. Over 8 eV ε₁ often grazes zero, so the plasmon can be many eV wide, and another zero could have counted. Its energy hasn't been tested against measurement."], "structure": {"cell": {"a": 4.553, "c": 10.537}, "sites": [["La", "2g", 0, 0.5, 0.2496], ["Rh", "1a", 0, 0, 0], ["Rh", "1b", 0.5, 0.5, 0], ["Rh", "2g", 0, 0.5, 0.6251], ["Sn", "1c", 0.5, 0.5, 0.5], ["Sn", "2g", 0, 0.5, 0.8724], ["Sb", "1d", 0, 0, 0.5]], "relaxed_in": "r²SCAN", "starting_structure": "a calculated one from the Alexandria database"}, "values": {"unscreened_plasma_energy_of_free_electrons_eV": 3.62, "least_unscreened_plasma_energy_over_polarisations_eV": 2.41, "polarisation_of_plasmon_and_onset": "across c", "lowest_plasmon_eV": 14.13, "interband_onset_eV": null, "reflectance_percent": {"450 nm": 42, "550 nm": 48, "633 nm": 47, "650 nm": 48}, "permittivity_at_633_nm": {"ε1": -0.34, "ε2": 13}, "interband_ε2": {"0.5 eV": 63, "0.75 eV": 43, "1 eV": 37, "1.25 eV": 23, "1.5 eV": 18, "2 eV": 13, "3 eV": 9.1, "5 eV": 7.4}, "plasmonic_quality_−ε1/ε2_at_633_nm": 0.03, "colour_CIELAB": {"L*": 74, "a*": -3, "b*": 5, "C*": 6}, "sunlight_absorbed_by_an_opaque_piece_percent": 45, "daylight_through_a_10_nm_film_percent": 33, "width_of_hyperbolic_range_eV": 0.0, "absorption_of_a_small_sphere_in_water_um2_per_um3": {"400 to 700 nm": 21, "700 to 1350 nm": 7.1}, "mean_interband_ε2_from_800_to_2500_nm": 35}, "ground_state": {"method": "r²SCAN", "program": "dft", "energy_above_hull_meV_per_atom": 22, "magnetic_order": "none"}, "notes_on_the_results": {"notes": ["The free electrons' plasma energy is 3.62 eV (4.1 across c and 2.4 along c). The plasmon is given for light polarised across c, where the crystal conducts best. That polarisation's ε₁ first rises through zero at 2.77 eV, but with an ε₂ of 9.3 that is too damped to count as a plasmon. The lowest zero that is sharp, or has little loss, is the plasmon at 14.13 eV.", "For light polarised across c, the ε₂ of the transitions between bands is already over 1 at 0.3 eV, the lowest energy that is looked at, so no onset is given. A clear window, in which it stays under 1 just above the plasmon, is looked for only where the plasmon lies under 5 eV.", "At 633 nm, depending on the polarisation, it reflects 49% across c and 43% along c, a contrast of 7 points by the unrounded values.", "The absorption of a small sphere of it in water has no strong, clear peak between 0.5 and 5 eV, but rises to 52 μm² per μm³ by 5 eV. The sphere's plasmon needs ε₁ near −3.5 and a small ε₂.", "From 4.40 eV to 5.83 eV, ε₁ is negative for one polarisation and positive for another, and that is the widest of several such stretches. But to count as hyperbolic it has to be larger in size than ε₂ in both, and no such range is 0.05 eV wide. Within that stretch it comes nearest at 5.12 eV, where ε is 2.2 + 7.1i across c and −1.1 + 7.6i along c."]}, "run_times": {"this_property": ["r²SCAN single point with independent-particle optics (10 atoms, 256 k-points, 128-point k-mesh for the optics, 182 bands, k·p interpolation between the k-points): 2.6 min on 4 vCPUs (AMD EPYC)."]}}